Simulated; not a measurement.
{"formula": "TaCuAu", "space_group": "P-6m2", "property": "Bader charges", "method": {"name": "r²SCAN, with Bader's analysis of the density", "program": "our DFT code", "known_error": "In our tests on over 100 crystals, our DFT code's and VASP's mean charges of an element differed by 0.01 e in the median, and by about 0.3 e at most, in perchlorates, where our DFT code's match a calculation with all the electrons."}, "notes": ["A Bader charge is not an oxidation state: in a salt it's usually smaller, and in an alloy it also counts how the atoms share the space.", "Our own script averages the atoms' charges, and gives any maximum of the density on a bond between two like atoms of a non-metal or metalloid to those atoms.", "Electrons between the atoms, as in an electride, count as an atom's unless the density has a maximum there.", "The values leave out spin–orbit coupling."], "values": {"mean_charges_e": {"Ta": 1.16, "Cu": -0.18, "Au": -0.99}, "mean_basin_volumes_Å3": {"Ta": 14.3, "Cu": 12.8, "Au": 18.9}}, "structure": {"cell": {"a": 4.434, "c": 2.706}, "sites": [["Ta", "1a", 0, 0, 0], ["Cu", "1d", "1/3", "2/3", 0.5], ["Au", "1f", "2/3", "1/3", 0.5]], "relaxed_in": "r²SCAN", "starting_structure": "a calculated one from the Alexandria database"}, "ground_state": {"method": "r²SCAN", "program": "our DFT code", "energy_above_hull_meV_per_atom": 85, "magnetic_order": "none"}, "run_times": {"this_property": ["Our DFT code, r²SCAN single point with Bader charges (3 atoms, 5,400 k-points): 35 s on 4 vCPUs (Intel Xeon)."]}}